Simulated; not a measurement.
{"formula": "Ca3SiO", "space_group": "Pm-3m", "property": "infrared spectrum", "method": {"name": "r²SCAN, from the harmonic vibrations at Γ and the Born charges", "program": "dft", "known_error": "In our tests of r²SCAN on 200 measured infrared and Raman lines of 41 crystals, half of the frequencies were within 1.6% and nine in ten within 7%, soft ones worst, but no intensity was compared with a measurement."}, "notes": ["By symmetry, the optical modes are 3T1u, seen in infrared spectra alone; and T2u, seen in neither.", "Only a few kinds of bond are examined in naming a mode's motion, so it may also stretch others.", "The lines are at their harmonic, transverse frequencies. Stability away from Γ wasn't calculated. Intensities are areas, averaged over directions and for a mole of the formula as it's written. A relative one has the largest as 100, and is null where symmetry forbids the line. Only the main shares of the kinetic energy are given."], "caution": "Some of these results are doubtful; see the notes after them.", "structure": {"cell": {"a": 4.696}, "sites": [["Ca", "3c", 0, 0.5, 0.5], ["Si", "1a", 0, 0, 0], ["O", "1b", 0.5, 0.5, 0.5]], "relaxed_in": "r²SCAN", "starting_structure": "a calculated one from the Open Quantum Materials Database"}, "values": {"infrared_active_lines": 3, "strongest_line_cm-1": null}, "ground_state": {"method": "r²SCAN", "program": "dft", "energy_above_hull_meV_per_atom": 0, "magnetic_order": "none"}, "notes_on_the_results": {"notes": ["In r²SCAN the least direct gap is only 0.18 eV, under our limit of 0.3 eV, below which the response to a field may not be converged. So the spectrum's numbers are only as calculated, and none but the number of lines counts as a value.", "The Born charges, as means over directions and each element's atoms, are 2.43 for Ca, −4.12 for Si and −3.17 for O. A line's dipole needn't follow from the mean Born charges, since their principal values run from 1.81 to 2.74 for Ca. A flat surface's strongest phonon polariton, at which the permittivity is −1, lies at 380 cm⁻¹.", "The highest longitudinal wave lies at 382 cm⁻¹.", "The remaining notes are on the crystal's structure and ground state.", "In r²SCAN, a gap as narrow as this crystal's is often half the real one, or less."]}, "run_times": {"this_property": ["r²SCAN DFPT Γ-point phonons, permittivity and Born charges with their ground state (5 atoms, 500 k-points, 33×33×33 k-mesh for the density and further k-points of its own for the field's response): 40 s on 16 vCPUs (AMD EPYC)."]}}